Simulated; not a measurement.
{"formula": "ScMg2Cu9", "space_group": "R-3m", "property": "Bader charges", "method": {"name": "r²SCAN, with Bader's analysis of the density", "program": "our DFT code", "known_error": "In our tests on over 100 crystals, our DFT code's and VASP's mean charges of an element differed by 0.01 e in the median, and by about 0.3 e at most, in perchlorates, where our DFT code's match a calculation with all the electrons."}, "notes": ["Sites are numbered by element in the order of the structure's list, and are given only where an element's atoms differ by 0.05 e or more.", "A Bader charge is not an oxidation state: in a salt it's usually smaller, and in an alloy it also counts how the atoms share the space.", "Our own script averages the atoms' charges, and gives any maximum of the density on a bond between two like atoms of a non-metal or metalloid to those atoms.", "Electrons between the atoms, as in an electride, count as an atom's unless the density has a maximum there."], "values": {"mean_charges_e": {"Sc": 1.63, "Mg": 1.56, "Cu": -0.53}, "charges_of_unlike_sites_e": {"Cu1": -0.76, "Cu2": -0.38, "Cu3": -0.54}, "mean_basin_volumes_Å3": {"Sc": 11.8, "Mg": 6.2, "Cu": 15.7}}, "structure": {"cell": {"a": 4.89, "c": 24.001}, "sites": [["Sc", "3a", 0, 0, 0], ["Mg", "6c", 0, 0, 0.1436], ["Cu", "3b", 0, 0, 0.5], ["Cu", "6c", 0, 0, 0.3332], ["Cu", "18h", 0.1656, 0.8344, 0.2495]], "relaxed_in": "r²SCAN", "starting_structure": "a calculated one, made by putting other elements into a structure from the Materials Project or the Crystallography Open Database and relaxing it with the learned potential PET-OMat"}, "ground_state": {"method": "r²SCAN", "program": "our DFT code", "energy_above_hull_meV_per_atom": 11, "magnetic_order": "none"}, "run_times": {"this_property": ["Our DFT code, r²SCAN single point with Bader charges (12 atoms, 500 k-points): 35 s on 4 vCPUs (AMD EPYC)."]}}